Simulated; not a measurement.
{"property": "core-level binding energies and their shifts (XPS)", "surface": "bare TiN(100)", "species": "SiMe3Cl (chlorotrimethylsilane), after a reaction on the surface. It is split into C3H9Si (bonded to the surface's N and Ti) and Cl (bonded to the surface's Ti). Within the adsorbate 1 Si–Cl bond opened.", "structure_from": "r²SCAN+rVV10 in our DFT code relaxed it, after a search with a learned potential. That search was for the whole adsorbate and met this product on the way, so other products may lie lower, and the barrier to it wasn't calculated. In that functional it lies at -1.43 eV from the clean slab and the free adsorbate.", "series": ["Core levels of the products of the adsorption of trimethylsilyl compounds, Me3SiX, on bare TiN(100), changing the group X", "Core levels of the products of the adsorption of the methylchlorosilanes on bare TiN(100), changing the number of Cl", "Core levels of the products of the adsorption of SiMe3Cl on the bare (100) faces of cubic nitrides and carbides, changing the compound", "Core levels of the products of the adsorption of SiMe3Cl on the metals, nitrides and oxides that meet in selective deposition, changing the surface"], "slab": "The slab was cut from the bulk crystal, with 4 atomic layers. The lowest 2 are held at the bulk's places. Here its cell has 52 Ti, 52 N, Si, 3 C, 9 H and Cl in all, on 1.16 nm², which makes 0.86 of the added species per nm².", "definition": "A binding energy is the energy that takes one electron out of that atom's core shell, with the other electrons relaxed and the nuclei held, as in the main line of an X-ray photoelectron spectrum (XPS). It counts from the Fermi level. For a shift from a gas, the clean face's work function is added. A shift is this line less the other, so that a positive one is a higher binding energy. Its initial-state part is the change in the depth of the shell's Kohn–Sham level without a hole, and its final-state part is the rest, which is negative where the hole is better screened. Satellites, multiplets and vibrations are left out.", "method": "Plane-wave PAW DFT in VASP 6.6.1, in r²SCAN, RPBE and PBEsol, all on that one structure, with a cutoff of 450 eV, real-space projectors, Gaussian smearing of 0.15 eV, a Γ-centred 3×3 mesh, and the Coulomb kernel cut off across the vacuum. The PAW files are Ti_sv, N_GW, Si_GW, C, H and Cl_GW. Each energy is the difference of two self-consistent total energies, with and without the hole (ΔSCF). The hole is spherical and has no spin, and the rest of the core is frozen. The runs have no spin. The electron goes to the Fermi level. Our own classical correction, for a charge and its mirror image with the calculated dipole, takes out the repulsion of the hole's periodic images. Charges are Bader's, from critic2, and count the hole's own. They're only a rough guide to a shift, since a hole makes its atom's basin swell, and the border between two atoms of one element moves easily. So a species' gain of Bader electrons overstates what the hole draws from the slab, most of all where its atom is bonded to the surface. A bond here is a distance within about 0.4 Å of the sum of two covalent radii. For H that is 0.3 Å, so a line's fragment may be named without an H that bridges to the surface.", "scale": "The calculation gives only differences, so each functional is made to match one measured line of each element, which no shift depends on: Si 2p3/2 at 107.1 eV in SiH4 gas (our estimate from the 107.3 eV that Ozaki et al., 2016 give for Si 2p, which we take for the doublet's centre); Cl 2p3/2 at 207.39 eV in HCl gas (as given by Beach, 1985); C 1s at 290.84 eV in CH4 gas (as given by Wang and Chong, 2025); Ti 2p3/2 at 453.8 eV from the Fermi level in titanium (as given by the X-Ray Data Booklet); N 1s at 405.52 eV in NH3 gas (as given by Jana and Herbert, 2023).", "known_errors": "Our lab check was on faces of metals, clean and with atoms or small molecules. r²SCAN missed 19 measured shifts of the substrate's own top atoms by 0.07 eV on average, or 20% of their mean size (RPBE by 0.06 eV and PBEsol by 0.06 eV), and by 0.1 at most, and had the right sign in 15 of the 15 of 0.2 eV or more. It missed 34 binding energies by 0.20 eV on average, or 0.05% (RPBE by 0.26 eV and PBEsol by 0.27 eV), and by 0.7 at most. In a change of those from one species or surface to another it missed by 0.29 eV, or 23% of the changes' mean size. That met our own marks. It had no case like this one, with such a species on this sort of substrate, so these values' errors may be larger. The scale of Ti is set in a metallic crystal, and carries over to other materials less well. On such scales r²SCAN's binding energies of gases were off from measurements by -0.1 to +0.1 eV for Sn, -1.2 to -0.3 eV for Ti, -1.1 to -0.3 eV for Cr, +0.3 to +0.4 eV for Fe and +0.2 to +0.9 eV for Co (at most 0.3%), and no other element was tested. A distance between such a line and another element's has that error too, and shifts between like compounds should be surer. On the molecules by which we chose the PAW files, r²SCAN's shifts differed on average from those of all-electron PySCF, whose whole core relaxes, by 0.18 eV for Si (7%; 6 molecules; 0.11 eV in the final-state part alone), 0.09 eV for Cl (3%; 7 molecules; 0.03 eV in the final-state part alone), 0.05 eV for C (1%; 10 molecules; 0.03 eV in the final-state part alone), 0.09 eV for Ti (3%; 3 molecules; 0.10 eV in the final-state part alone) and 0.04 eV for N (1%; 8 molecules; 0.02 eV in the final-state part alone). In tests on Al, Cu or Ru, a line moved by 0.02 eV on average and 0.07 at most with the holes twice as far apart, at the same coverage (6 holes, in PBEsol); by 0.01 eV on average and 0.02 at most with a finer k-mesh (6 holes, in PBEsol); by 0.04 eV on average and 0.14 at most with a cutoff of 600 eV and exact projectors (6 holes, in r²SCAN). At the top of a tall species the holes' distance moved one by 0.11 eV. No thicker slab of a metal was tested. No shift of a surface species from a free molecule was checked against measurements, and such a one also has the error of the face's vacuum level. The lines are for this coverage, and include the field of the species in the other cells. In three PBEsol tests outside metals, a quarter of the coverage moved a line by 0.14 to 0.37 eV, or 14 to 27% of the species' change to the vacuum level. A line also depends on its structure: bonds 0.02 Å shorter moved one molecule's Hf 4f by 0.22 eV.", "substrate": {"about": "Its own lines are of a hole in a supercell of 128 atoms of the bulk crystal, at the slab's calculated lattice. The scales' crystals have lattices of their own, so even a pure metal's line can differ a little from the one that sets its scale.", "binding_energy_eV": {"Ti 2p3/2": {"r²SCAN": 454.73, "RPBE": 454.75, "PBEsol": 454.76}, "N 1s": {"r²SCAN": 397.22, "RPBE": 397.22, "PBEsol": 397.43}}, "clean_face's_work_function_eV": {"r²SCAN": 2.71, "RPBE": 2.63, "PBEsol": 2.91}, "work_function_with_the_species_in_r²SCAN_eV": 3.18}, "lines": [{"line": "Si 2p3/2", "atom": "Si1", "which_is": "Si in C3H9Si, bonded to 3 C, and to N of the surface", "atoms_like_it_with_itself": 1, "bond_lengths_ang": {"C": [1.87, 1.89, 1.89], "surface N": [1.76]}, "height_over_the_clean_face's_outermost_heavy_atom_ang": 2.0, "binding_energy_eV": {"r²SCAN": 101.62, "RPBE": 101.51, "PBEsol": 101.45}, "shifts": [{"from": "free SiMe3Cl's Si bonded to 3 C and Cl", "eV": {"r²SCAN": -2.58, "RPBE": -2.67, "PBEsol": -2.54}, "initial-state_part_in_r²SCAN_eV": -0.45, "final-state_part_in_r²SCAN_eV": -2.13}], "in_r²SCAN": {"bader_charge_without_and_with_the_hole_e": [2.83, 2.08], "species'_gain_of_bader_electrons_with_the_hole": 0.65, "correction_for_the_hole's_images_already_included_eV": -0.04}}, {"line": "Cl 2p3/2", "atom": "Cl2", "which_is": "Cl, bonded to Ti of the surface", "atoms_like_it_with_itself": 1, "bond_lengths_ang": {"surface Ti": [2.4]}, "height_over_the_clean_face's_outermost_heavy_atom_ang": 2.4, "binding_energy_eV": {"r²SCAN": 198.23, "RPBE": 198.19, "PBEsol": 198.17}, "shifts": [{"from": "free SiMe3Cl's Cl bonded to Si", "eV": {"r²SCAN": -4.38, "RPBE": -4.44, "PBEsol": -4.25}, "initial-state_part_in_r²SCAN_eV": -1.96, "final-state_part_in_r²SCAN_eV": -2.42}], "in_r²SCAN": {"bader_charge_without_and_with_the_hole_e": [-0.74, -0.03], "species'_gain_of_bader_electrons_with_the_hole": 0.35, "correction_for_the_hole's_images_already_included_eV": -0.06}}, {"line": "C 1s", "atom": "C3", "which_is": "C in C3H9Si, bonded to 3 H and Si, and to Ti of the surface", "atoms_like_it_with_itself": 1, "bond_lengths_ang": {"H": [1.09, 1.1, 1.1], "Si": [1.89], "surface Ti": [2.75]}, "height_over_the_clean_face's_outermost_heavy_atom_ang": 2.6, "binding_energy_eV": {"r²SCAN": 285.13, "RPBE": 285.05, "PBEsol": 284.99}, "shifts": [{"from": "free SiMe3Cl's C bonded to 3 H and Si", "eV": {"r²SCAN": -2.31, "RPBE": -2.44, "PBEsol": -2.3}, "initial-state_part_in_r²SCAN_eV": -0.2, "final-state_part_in_r²SCAN_eV": -2.11}], "in_r²SCAN": {"bader_charge_without_and_with_the_hole_e": [-0.87, -1.47], "species'_gain_of_bader_electrons_with_the_hole": 0.39, "correction_for_the_hole's_images_already_included_eV": -0.05}}, {"line": "C 1s", "atom": "C4", "which_is": "C in C3H9Si, bonded to 3 H and Si", "atoms_like_it_with_itself": 2, "bond_lengths_ang": {"H": [1.09, 1.09, 1.1], "Si": [1.87]}, "height_over_the_clean_face's_outermost_heavy_atom_ang": 2.9, "binding_energy_eV": {"r²SCAN": 285.21, "RPBE": 285.14, "PBEsol": 285.06}, "shifts": [{"from": "free SiMe3Cl's C bonded to 3 H and Si", "eV": {"r²SCAN": -2.23, "RPBE": -2.35, "PBEsol": -2.23}, "initial-state_part_in_r²SCAN_eV": -0.21, "final-state_part_in_r²SCAN_eV": -2.02}], "in_r²SCAN": {"bader_charge_without_and_with_the_hole_e": [-0.76, -1.45], "species'_gain_of_bader_electrons_with_the_hole": 0.44, "range_of_the_like_atoms'_initial-state_shifts_from_this_one_eV": [0.0, 0.12], "correction_for_the_hole's_images_already_included_eV": -0.05}}, {"line": "Ti 2p3/2", "atom": "Ti5", "which_is": "surface Ti bonded to 5 N, and to C of the species", "atoms_like_it_with_itself": 1, "bond_lengths_ang": {"N": [2.02, 2.03, 2.12, 2.12, 2.25], "species C": [2.75]}, "height_over_the_clean_face's_outermost_heavy_atom_ang": -0.1, "binding_energy_eV": {"r²SCAN": 454.7, "RPBE": 454.72, "PBEsol": 454.72}, "shifts": [{"from": "the substrate's own line", "eV": {"r²SCAN": -0.02, "RPBE": -0.04, "PBEsol": -0.03}, "initial-state_part_in_r²SCAN_eV": 0.05, "final-state_part_in_r²SCAN_eV": -0.07}], "in_r²SCAN": {"bader_charge_without_and_with_the_hole_e": [1.79, 1.42], "correction_for_the_hole's_images_already_included_eV": 0.0}}, {"line": "N 1s", "atom": "N6", "which_is": "surface N bonded to 5 Ti, and to Si of the species", "atoms_like_it_with_itself": 1, "bond_lengths_ang": {"Ti": [2.24, 2.24, 2.24, 2.25, 2.38], "species Si": [1.76]}, "height_over_the_clean_face's_outermost_heavy_atom_ang": 0.2, "binding_energy_eV": {"r²SCAN": 397.59, "RPBE": 397.54, "PBEsol": 397.72}, "shifts": [{"from": "the substrate's own line", "eV": {"r²SCAN": 0.37, "RPBE": 0.32, "PBEsol": 0.28}, "initial-state_part_in_r²SCAN_eV": 0.07, "final-state_part_in_r²SCAN_eV": 0.3}], "in_r²SCAN": {"bader_charge_without_and_with_the_hole_e": [-2.09, -1.67], "correction_for_the_hole's_images_already_included_eV": -0.01}}, {"line": "Ti 2p3/2", "atom": "Ti7", "which_is": "surface Ti bonded to 5 N, and to Cl of the species", "atoms_like_it_with_itself": 1, "bond_lengths_ang": {"N": [2.1, 2.12, 2.14, 2.15, 2.16], "species Cl": [2.4]}, "height_over_the_clean_face's_outermost_heavy_atom_ang": 0.0, "binding_energy_eV": {"r²SCAN": 455.14, "RPBE": 455.1, "PBEsol": 455.1}, "shifts": [{"from": "the substrate's own line", "eV": {"r²SCAN": 0.42, "RPBE": 0.35, "PBEsol": 0.34}, "initial-state_part_in_r²SCAN_eV": 0.51, "final-state_part_in_r²SCAN_eV": -0.09}], "in_r²SCAN": {"bader_charge_without_and_with_the_hole_e": [1.91, 1.53], "correction_for_the_hole's_images_already_included_eV": 0.0}}], "agreement_of_the_functionals": {"shifts_whose_sign_they_agree_on": 6, "shifts_whose_sign_they_disagree_on": 0, "other_shifts_within_0.1_eV_of_zero_in_one_or_more": 1, "their_mean_span": "0.11 eV, or 6% of the shifts' mean size"}, "clean_face's_top_atoms'_binding_energies_in_r²SCAN_eV": ["N bonded to 5 Ti, 0.0 Å deep: 396.83", "Ti bonded to 5 N, 0.2 Å deep: 454.80", "N bonded to 6 Ti, 2.2 Å deep: 397.44", "Ti bonded to 6 N, 2.2 Å deep: 454.55"], "structure": {"about": "In Å, with z along the outward normal. The atoms with lines are numbered, and the rest of the species and the slab's nearest atoms follow.", "cell_ang": [[10.77, 0.0, 0.0], [0.0, 10.77, 0.0], [0.0, 0.0, 21.0]], "atoms": ["Si1 0.00 0.00 0.00", "Cl2 4.63 -1.03 0.44", "C3 0.72 -1.64 0.59", "C4 0.99 1.31 0.90", "Ti5 0.52 -1.97 -2.13", "N6 0.10 0.21 -1.75", "Ti7 4.67 -1.05 -1.96", "H 0.37 -1.75 1.63", "H 0.39 -2.58 0.11", "H 1.81 -1.62 0.61", "C -1.78 0.11 0.63", "H -1.76 -0.27 1.66", "H -2.13 1.14 0.67", "H -2.56 -0.49 0.15", "H 0.66 2.33 0.69", "H 0.89 1.14 1.98", "H 2.06 1.26 0.67", "N 0.51 -1.87 -4.15", "N 0.93 -3.96 -2.01", "N 6.72 -0.63 -2.04", "N 2.57 -1.46 -2.06", "N 5.07 -3.13 -2.05", "N -1.57 -2.30 -2.01", "N 4.23 1.05 -2.04", "N 4.65 -1.04 -4.12", "Ti -2.07 -0.22 -2.14", "Ti -0.32 2.37 -2.16", "Ti 2.26 0.63 -2.15", "Ti 0.09 0.19 -4.13", "N -2.40 1.87 -2.02", "Ti 0.92 -3.92 -4.16", "Ti -1.56 -2.27 -4.15", "Ti -1.17 -4.38 -2.16", "Ti 2.59 -1.45 -4.15", "Ti 3.02 -3.52 -2.16", "N 1.75 2.69 -2.02", "Ti 7.13 -2.71 -2.16", "Ti 6.28 1.45 -2.16", "Ti 6.71 -0.63 -4.16", "Ti 5.06 -3.10 -4.17", "Ti 4.23 1.01 -4.17"]}, "run_times": ["the ground state of a slab in VASP, in PBEsol and then RPBE and then r²SCAN (118 atoms): 2,666 s on 16 vCPUs (AMD EPYC).", "a core hole of a slab in VASP, in PBEsol and then RPBE and then r²SCAN, 7 runs (118 atoms): 2,119 to 5,045 s each on 16 vCPUs (AMD EPYC, Intel Xeon)."]}